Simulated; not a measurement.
{"formula": "In3CrCl6", "space_group": "R-3c", "property": "relaxed structure and formation energy", "method": {"name": "r²SCAN+U+rVV10 (U = 1 eV on Cr)", "program": "dft", "known_error": "On oxides and halides with a U in our tests, it missed measured formation enthalpies by 0.03 eV per atom and volumes by 2% on average. Its competing phases and elements may have used any of our builds. Put on one zero, their energies agreed within 0.13 meV per atom in nine of ten, but about one magnetic run in fifty ended in another state."}, "notes": ["A learned potential took the relaxation's first steps, and DFT finished it. No distortion of lower symmetry was looked for, except any that an order of spins or orbitals brings, so the crystal may be unstable against one.", "The hull is built from a list of measured and predicted phases of these elements, in the same method. Most of those were relaxed by a learned potential and then loosely by DFT, which in a few left the potential's cell as it was.", "The energies of the metals with a U, and of O₂, F₂ and Cl₂, each have a shift that is fitted to measured formation enthalpies.", "The formation energy is relative to fcc In, Cr's fitted energy and Cl₂'s fitted energy.", "Our list of phases has no other structure of this formula, so none was compared.", "In our tests on five chlorides and bromides, the gap in r²SCAN with a U was up to 1.5 eV too narrow.", "r²SCAN+U+rVV10 can choose the wrong magnetic order, or give one to a crystal that really has none."], "caution": "Some of these results are doubtful; see the notes after them.", "values": {"formation_energy_eV_per_atom": -1.113, "energy_above_hull_meV_per_atom": 52, "band_gap_eV": 1.46, "gap_is_direct": false, "least_direct_gap_eV": 1.56, "density_g_per_cm3": 3.65, "volume_Å3_per_atom": 27.75, "magnetic_order": "ferromagnetic", "kind_of_order_is_decided_in_this_method": false, "net_moment_μB_per_formula_unit": 3.0, "dimensions_of_bonding": 3, "is_polar": false, "nearest_neighbours_Å": {"Cr–Cl": 2.37, "In–Cl": 3.11}, "neighbours": {"In": "8 Cl at 3.11 to 3.28 Å", "Cr": "6 Cl at 2.37 Å [CrCl₆ octahedron]", "Cl": "1 Cr at 2.37 Å and 4 In at 3.11 to 3.28 Å"}, "shortest_distances_of_other_pairs_Å": {"In–Cr": 3.91}, "lowest_mixture_of_other_formulas": [{"formula": "In7Cl9", "space_group": "Pa-3", "share_of_atoms": 0.667, "formation_energy_eV_per_atom": -1.074, "structure_is_from": "the Materials Project"}, {"formula": "CrCl2", "space_group": "Pnnm", "share_of_atoms": 0.3, "formation_energy_eV_per_atom": -1.346, "structure_is_from": "the Materials Project"}, {"formula": "InCl3", "space_group": "C2/m", "share_of_atoms": 0.033, "formation_energy_eV_per_atom": -1.377, "structure_is_by_analogy": true}], "energy_above_that_mixture_meV_per_atom": 52}, "structure": {"cell": {"a": 11.913, "c": 13.546}, "sites": [["In", "18e", 0.3761, 0, 0.25], ["Cr", "6b", 0, 0, 0], ["Cl", "36f", 0.0197, 0.17, 0.3972]], "relaxed_in": "r²SCAN+U+rVV10 (U = 1 eV on Cr)", "before_relaxation": {"source": "a calculated one from the Alexandria database", "space_group": "R-3c", "cell": {"a": 11.957, "c": 15.123}, "sites": [["In", "18e", 0.3753, 0, 0.25], ["Cr", "6b", 0, 0, 0], ["Cl", "36f", 0.0157, 0.1692, 0.4091]]}}, "notes_on_the_results": {"notes": ["Through its 8 Cl, In shares faces with 4 In and 2 Cr, edges with 4 In, and corners with 4 In and 2 Cr. Through its 6 Cl, Cr shares faces with 6 In, and corners with 6 In.", "The magnetic order is undecided, since the lowest states are too close to rank with confidence.", "The gap depends on the order: in r²SCAN+U+rVV10 and on the same k-points, another state, with opposed spins and no net moment, has a gap that is 0.09 eV wider.", "Occupations of the d shells' natural orbitals, out of 1 for each spin, with U = 1 eV on Cr: Cr, majority 0.99 × 2, 0.98, 0.39 × 2 and minority 0.25 × 2, 0.08 × 3.", "The band gap is indirect, from the zone-boundary point k = (0.5, 0.5, 0) to Γ. Both edges of the gap belong to the majority spin. The least direct gap within one spin lies at the zone-boundary point k = (0.5, 0.5, 0). Here k is in the reciprocal axes of the conventional cell."]}, "run_times": {"relaxation_and_ground_state": ["The learned potential PET-OMat, first guess at the structure, which DFT may not use (20 atoms): 10 s on 4 vCPUs (AMD EPYC).", "r²SCAN+U+rVV10 single point, 9 runs (spin-polarised): from 5 s (20 atoms, 3×3×3 k-mesh, light settings) to 24 s (40 atoms, 32 k-points, light settings) on 16 vCPUs, summing to 1.8 min.", "r²SCAN+U+rVV10 single point, 2 runs (20 atoms, spin-polarised, light settings): 30 s (16 k-points) and 31 s (3×3×3 k-mesh) on 4 vCPUs (Intel Xeon).", "r²SCAN+U+rVV10 relaxation, 6 runs (spin-polarised): from 7 s (20 atoms, 3×3×3 k-mesh, 2 steps) to 63 s (40 atoms, 64 k-points, 2 steps) on 16 vCPUs, summing to 3.1 min.", "r²SCAN+U+rVV10 single point (20 atoms, 3×3×3 k-mesh, light settings): 49 s on 4 vCPUs (Intel Xeon).", "r²SCAN+U+rVV10 single point with band energies, 2 runs (20 atoms, 128 k-points, spin-polarised): 20 s (bands at 27 k-points) and 33 s (bands at 9 k-points) on 16 vCPUs.", "Together these used 99 vCPU-minutes."]}}